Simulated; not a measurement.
{"material": "Pm-3m LaB₆(111) on Fm-3m Al(111)", "family": "joints between two conductors", "design": {"substrate": "Al", "film": "LaB6", "fit": 1}, "method": "One abrupt interface between two stoichiometric slabs in vacuum, at 0 K, with the film strained to the substrate. Indices are on the axes of each space group's standard setting. Each crystal was relaxed beforehand in r²SCAN+rVV10 in VASP. The learned potential PET-MAD ranked its faces and endings, and with D3 chose the arrangement, and but for magnetic metals and some other magnets set the film's thinning and inner displacements and each slab's far face, which DFT holds as they are. r²SCAN+rVV10 in our DFT code (PAW, 480 eV, dipole correction) relaxed up to 6 Å on each side of the interface, and the same atoms of each slab alone, for up to three pairs of endings. The values are those of the pair with the highest work of separation less the cost of its two cuts, which is the potential's less what the bare slabs gain in DFT.", "check_against_measurements": {"summary": "The works were compared with published values for 30 pairs. The 6 pairs of solid elements, whose values rest on estimated surface energies, were 0.27 J/m² off (root mean square), but the 24 of a metal on a carbide, nitride or boride, mostly measured as liquid drops and then raised by 28% (the median by which the solid metals' calculated surface energies exceed their liquids' measured surface tensions), were 1.3 J/m² too high on average, and their differences hardly beat predicting none (1.15 against 1.26 J/m²). The work functions of 41 faces, nearly all of elements, were 0.31 eV off, and 0.11 eV too low on average. Works between other compounds, and the distance, are unchecked. About a fifth of the library was added after this comparison: most of its magnets, ordered alloys and semimetals, every crystal of over 24 atoms, and those with Pr, Nd or a noble gas.", "properties": {"work of separation": {"bar": "missed, with an error in a change of 1.18 J/m², against a bar of 0.45 and 1.44 for predicting no change", "least_change_taken_as_resolved": "1.45 J/m²"}, "contact potential": {"bar": "missed, with an error in a change of 0.41 eV, against a bar of 0.30 and 0.82 for predicting no change", "least_change_taken_as_resolved": "0.45 eV"}}}, "warnings": ["Nothing tests how far the two crystals would react in time, or whether this interface could be grown. Other faces, endings or oxygen contents can give very different values."], "substrate": {"formula": "Al", "space_group": "Fm-3m", "lattice_lengths_A": [3.978, 3.978, 3.978], "face": "(111)", "cells_in_the_ending": 1, "outer_planes_before_relaxing": "Al, Al at 2.3 Å", "bare_work_function_eV": 4.13}, "film": {"formula": "LaB6", "space_group": "Pm-3m", "lattice_lengths_A": [4.148, 4.148, 4.148], "face": "(111)", "cells_in_the_ending": 1, "outer_planes_before_relaxing": "B₃, La at 0.5 Å, B₃ at 1.0 Å, B₃ at 2.4 Å", "on_the_relaxed_bare_face": "each element's outermost atom lies at a depth of 0.0 Å for B and 0.4 Å for La", "note": "The lattice lengths are the unstrained crystal's, and the bare levels the strained film's.", "bare_work_function_eV": 3.9}, "fit": "3 cells of LaB₆(111) on 13 of Al(111), with [11-2] along [3-41], in 89.1 Å² and 183 atoms; the film is strained by −0.2% and −0.2% in the plane and +0.1% along its normal", "values": {"work_of_separation_J_per_m2": 1.37, "shortest_distance_across_A": 2.26, "contact_potential_eV": -0.23}, "standard_errors": {}, "definitions": {"work_of_separation_J_per_m2": "The energy to part the interface into two relaxed slabs, with the film still strained.", "shortest_distance_across_A": "The shortest distance between an atom of the substrate and one of the film.", "contact_potential_eV": "The film's work function less the substrate's, on the bare faces that join."}, "search": ["the learned potential PET-MAD, with D3's dispersion, relaxed 32 placings, and has a work of separation of 1.57 J/m² for this one", "LaB₆ ends, before relaxing and in one cell of its face, in B₃, La at 0.5 Å, B₃ at 1.0 Å, B₃ at 2.4 Å"], "other_endings": [], "bonding": "shortest distance across 2.26 Å (B–Al, the film's atom first); contacts within 1.17 times their covalent radii and 0.7 Å of both atoms' shortest: B–Al 10.1 per nm² at 2.26–2.38 Å, La–Al 3.4 per nm² at 3.04–3.05 Å", "structure": {"cell_A": [[-2.813, 9.743, 0.0], [-7.032, -7.308, 0.0], [0.0, 0.0, 38.4]], "symbols": "Al Al Al Al Al Al Al Al Al Al Al Al Al Al Al Al Al Al Al Al Al Al Al Al Al Al Al Al Al Al Al Al Al Al Al Al Al Al Al Al Al Al Al Al Al Al Al Al Al Al Al Al Al Al Al Al Al Al Al Al Al Al Al Al Al Al Al Al Al Al Al Al Al Al Al Al Al Al B B B La B B B B B B La B B B B B B La B B B B B B La B B B B B B La B B B B B B La B B B B B B La B B B B B B La B B B B B B La B B B B B B La B B B B B B La B B B B B B La B B B B B B La B B B B B B La B B B B B B La B B B", "substrate_atoms": 78, "positions_from_the_learned_potential_A": [[-4.22, -4.07, 7.24], [-5.62, -3.25, 9.56], [-5.63, -4.87, 11.85], [-4.22, -4.06, 14.15], [-5.58, -3.28, 16.41], [-5.88, -5.07, 18.72], [-5.63, -1.63, 7.24], [-7.03, -0.82, 9.56], [-7.03, -2.44, 11.85], [-5.63, -1.62, 14.15], [-7.03, -0.82, 16.47], [-6.74, -2.53, 18.71], [-7.03, 0.8, 7.24], [-8.44, 1.62, 9.56], [-8.44, -0.0, 11.85], [-7.03, 0.81, 14.15], [-8.45, 1.68, 16.45], [-8.62, 0.57, 18.8], [-2.81, -1.63, 7.24], [-4.22, -0.82, 9.56], [-4.22, -2.44, 11.85], [-2.81, -1.62, 14.15], [-4.27, -0.84, 16.45], [-4.11, -3.02, 18.77], [-4.22, 0.8, 7.24], [-5.62, 1.62, 9.56], [-5.63, -0.0, 11.85], [-4.22, 0.81, 14.15], [-5.63, 1.63, 16.4], [-5.85, 0.07, 18.73], [-5.63, 3.24, 7.24], [-7.03, 4.06, 9.56], [-7.03, 2.44, 11.85], [-5.63, 3.25, 14.15], [-7.05, 4.07, 16.47], [-6.88, 2.59, 18.73], [-1.41, 0.8, 7.24], [-2.81, 1.62, 9.56], [-2.81, -0.0, 11.85], [-1.41, 0.81, 14.15], [-2.81, 1.64, 16.47], [-3.23, -0.43, 18.8], [-2.81, 3.24, 7.24], [-4.22, 4.06, 9.56], [-4.22, 2.44, 11.85], [-2.81, 3.25, 14.15], [-4.17, 4.04, 16.45], [-4.18, 2.22, 18.73], [-4.22, 5.67, 7.24], [-5.62, 6.49, 9.56], [-5.63, 4.87, 11.85], [-4.22, 5.68, 14.15], [-5.57, 6.46, 16.46], [-5.06, 4.74, 18.8], [-8.44, 3.24, 7.24], [-7.03, -5.69, 9.56], [-2.81, 9.74, 11.85], [-8.44, 3.25, 14.15], [-7.09, -5.7, 16.41], [-0.58, 0.2, 18.77], [-7.03, -4.07, 7.24], [-1.4, 4.06, 9.56], [-1.41, 2.44, 11.85], [-7.03, -4.06, 14.15], [-1.4, 4.12, 16.41], [-1.48, 2.75, 18.72], [-8.44, -1.63, 7.24], [-2.81, 6.49, 9.56], [-2.81, 4.87, 11.85], [-8.44, -1.62, 14.15], [-2.82, 6.56, 16.47], [-2.38, 5.27, 18.77], [-2.81, 8.11, 7.24], [-1.4, -0.82, 9.56], [-4.22, 7.31, 11.85], [-2.81, 8.12, 14.15], [-1.47, -0.84, 16.47], [-4.23, 7.31, 19.57], [-1.71, 1.48, 31.16], [-4.67, -4.65, 31.16], [-7.72, -1.7, 31.16], [-4.71, -1.63, 30.75], [-7.73, -4.77, 30.42], [-6.08, -4.3, 30.42], [-7.32, -3.11, 30.43], [-6.35, -3.34, 28.94], [-8.02, -3.81, 28.94], [-6.77, -5.02, 28.94], [-7.98, -0.81, 28.39], [-5.4, -2.35, 27.97], [-3.72, -1.86, 27.97], [-4.99, -0.65, 27.97], [-4.02, -0.88, 26.51], [-5.68, -1.4, 26.52], [-4.4, -2.58, 26.51], [-7.05, -4.06, 26.04], [-3.06, 0.09, 25.54], [-7.01, -1.07, 25.55], [-4.04, -3.89, 25.54], [-1.64, 1.55, 24.12], [-4.76, -4.62, 24.11], [-7.7, -1.79, 24.12], [-4.71, -1.62, 23.45], [-7.74, -4.78, 23.11], [-6.07, -4.3, 23.11], [-7.32, -3.09, 23.11], [-6.33, -3.32, 21.64], [-8.04, -3.8, 21.64], [-6.77, -5.04, 21.64], [-7.83, -0.84, 21.37], [-5.41, -2.3, 20.62], [-3.7, -1.81, 20.6], [-4.94, -0.61, 20.68], [-5.93, 5.54, 31.16], [-8.88, -0.59, 31.16], [-2.1, -0.08, 31.16], [-8.93, 2.43, 30.75], [-4.92, 6.59, 30.42], [-3.27, 7.07, 30.42], [-1.69, -1.48, 30.43], [-3.54, 8.03, 28.94], [-2.39, -2.19, 28.94], [-3.96, 6.35, 28.94], [-2.36, 0.81, 28.39], [-9.62, 1.71, 27.97], [-7.94, 2.2, 27.97], [-6.39, -6.33, 27.97], [-8.24, 3.18, 26.51], [-7.09, -7.09, 26.52], [-8.62, 1.48, 26.51], [-4.23, 7.31, 26.04], [-7.29, 4.16, 25.55], [-1.37, 0.56, 25.54], [-8.26, 0.16, 25.54], [-5.88, 5.6, 24.11], [-8.96, -0.56, 24.11], [-2.08, -0.15, 24.11], [-8.91, 2.44, 23.45], [-4.94, 6.58, 23.11], [-3.25, 7.07, 23.11], [-1.7, -1.45, 23.11], [-3.51, 8.06, 21.68], [-2.43, -2.18, 21.68], [-3.95, 6.31, 21.69], [-2.4, 0.96, 21.37], [-9.59, 1.66, 20.6], [-7.92, 2.14, 20.68], [-6.34, -6.36, 20.62], [-7.33, -0.14, 31.16], [-3.26, 1.04, 31.16], [-6.32, 3.98, 31.16], [-3.3, 4.06, 30.75], [-6.33, 0.91, 30.42], [-4.67, 1.39, 30.42], [-5.91, 2.58, 30.43], [-4.94, 2.35, 28.94], [-6.61, 1.87, 28.94], [-5.36, 0.66, 28.94], [-6.57, 4.87, 28.39], [-4.0, 3.33, 27.97], [-2.31, 3.82, 27.97], [-3.58, 5.03, 27.97], [-2.62, 4.8, 26.51], [-4.28, 4.28, 26.52], [-2.99, 3.11, 26.51], [-5.64, 1.63, 26.04], [-8.7, -1.54, 25.54], [-5.6, 4.63, 25.54], [-2.62, 1.79, 25.55], [-7.27, -0.09, 24.13], [-3.34, 1.08, 24.13], [-6.31, 3.9, 24.13], [-3.29, 4.05, 23.45], [-6.32, 0.88, 23.17], [-4.66, 1.41, 23.17], [-5.94, 2.59, 23.17], [-4.96, 2.38, 21.71], [-6.63, 1.84, 21.71], [-5.33, 0.66, 21.71], [-6.68, 4.75, 21.36], [-4.05, 3.35, 20.68], [-2.36, 3.79, 20.62], [-3.63, 5.03, 20.6]], "relaxed_positions_A": [[-4.22, -4.07, 7.24], [-5.62, -3.25, 9.56], [-5.63, -4.87, 11.85], [-4.22, -4.06, 14.15], [-5.61, -3.29, 16.41], [-5.85, -5.04, 18.74], [-5.63, -1.63, 7.24], [-7.03, -0.82, 9.56], [-7.03, -2.44, 11.85], [-5.63, -1.62, 14.15], [-7.04, -0.8, 16.46], [-6.79, -2.5, 18.73], [-7.03, 0.8, 7.24], [-8.44, 1.62, 9.56], [-8.44, 0.0, 11.85], [-7.03, 0.81, 14.15], [-8.46, 1.7, 16.46], [-8.61, 0.51, 18.79], [-2.81, -1.63, 7.24], [-4.22, -0.82, 9.56], [-4.22, -2.44, 11.85], [-2.81, -1.62, 14.15], [-4.28, -0.86, 16.46], [-4.12, -2.94, 18.79], [-4.22, 0.8, 7.24], [-5.62, 1.62, 9.56], [-5.63, 0.0, 11.85], [-4.22, 0.81, 14.15], [-5.63, 1.62, 16.43], [-5.84, 0.07, 18.77], [-5.63, 3.24, 7.24], [-7.03, 4.06, 9.56], [-7.03, 2.44, 11.85], [-5.63, 3.25, 14.15], [-7.03, 4.07, 16.47], [-6.91, 2.59, 18.76], [-1.41, 0.8, 7.24], [-2.81, 1.62, 9.56], [-2.81, 0.0, 11.85], [-1.41, 0.81, 14.15], [-2.83, 1.62, 16.47], [-3.18, -0.36, 18.78], [-2.81, 3.24, 7.24], [-4.22, 4.06, 9.56], [-4.22, 2.44, 11.85], [-2.81, 3.25, 14.15], [-4.16, 4.05, 16.48], [-4.2, 2.25, 18.77], [-4.22, 5.67, 7.24], [-5.62, 6.49, 9.56], [-5.63, 4.87, 11.85], [-4.22, 5.68, 14.15], [-5.58, 6.46, 16.46], [-5.15, 4.78, 18.78], [-8.44, 3.24, 7.24], [-7.03, -5.69, 9.56], [-2.81, 9.74, 11.85], [-8.44, 3.25, 14.15], [-7.1, -5.69, 16.42], [-0.53, 0.18, 18.79], [-7.03, -4.07, 7.24], [-1.4, 4.06, 9.56], [-1.41, 2.44, 11.85], [-7.03, -4.06, 14.15], [-1.39, 4.12, 16.41], [-1.49, 2.73, 18.74], [-8.44, -1.63, 7.24], [-2.81, 6.49, 9.56], [-2.81, 4.87, 11.85], [-8.44, -1.62, 14.15], [-2.81, 6.58, 16.46], [-2.44, 5.26, 18.79], [-2.81, 8.11, 7.24], [-1.4, -0.82, 9.56], [-4.22, 7.31, 11.85], [-2.81, 8.12, 14.15], [-1.48, -0.83, 16.47], [-4.24, 7.33, 19.57], [-1.72, 1.5, 31.21], [-4.68, -4.63, 31.2], [-7.73, -1.69, 31.2], [-4.72, -1.61, 30.79], [-7.74, -4.76, 30.47], [-6.09, -4.28, 30.47], [-7.33, -3.09, 30.47], [-6.36, -3.32, 28.99], [-8.03, -3.8, 28.99], [-6.78, -5.0, 28.99], [-7.99, -0.8, 28.44], [-5.41, -2.34, 28.01], [-3.73, -1.84, 28.01], [-5.0, -0.63, 28.01], [-4.03, -0.87, 26.56], [-5.69, -1.38, 26.56], [-4.41, -2.56, 26.56], [-7.06, -4.04, 26.09], [-3.07, 0.1, 25.6], [-7.01, -1.05, 25.61], [-4.05, -3.87, 25.59], [-1.65, 1.57, 24.16], [-4.77, -4.61, 24.16], [-7.71, -1.78, 24.16], [-4.72, -1.59, 23.6], [-7.76, -4.76, 23.16], [-6.07, -4.29, 23.17], [-7.32, -3.06, 23.16], [-6.33, -3.3, 21.7], [-8.05, -3.78, 21.7], [-6.78, -5.03, 21.7], [-7.88, -0.83, 21.42], [-5.38, -2.29, 20.69], [-3.69, -1.79, 20.68], [-4.94, -0.6, 20.76], [-5.94, 5.56, 31.21], [-8.89, -0.57, 31.2], [-2.11, -0.06, 31.2], [-8.94, 2.45, 30.79], [-4.93, 6.61, 30.47], [-3.28, 7.09, 30.47], [-1.7, -1.47, 30.47], [-3.55, 8.05, 28.99], [-2.4, -2.17, 28.99], [-3.97, 6.36, 28.99], [-2.37, 0.83, 28.44], [-9.63, 1.72, 28.01], [-7.95, 2.22, 28.01], [-6.4, -6.32, 28.01], [-8.25, 3.19, 26.56], [-7.1, -7.07, 26.56], [-8.63, 1.5, 26.56], [-4.24, 7.33, 26.09], [-7.3, 4.17, 25.6], [-1.38, 0.58, 25.6], [-8.27, 0.18, 25.6], [-5.89, 5.62, 24.16], [-8.98, -0.55, 24.16], [-2.08, -0.14, 24.16], [-8.93, 2.46, 23.59], [-4.95, 6.59, 23.17], [-3.25, 7.08, 23.17], [-1.7, -1.43, 23.17], [-3.51, 8.07, 21.74], [-2.44, -2.16, 21.75], [-3.96, 6.32, 21.74], [-2.39, 0.94, 21.43], [-9.59, 1.67, 20.69], [-7.94, 2.16, 20.77], [-6.36, -6.35, 20.7], [-7.34, -0.12, 31.21], [-3.27, 1.05, 31.2], [-6.33, 4.0, 31.2], [-3.31, 4.07, 30.79], [-6.34, 0.93, 30.47], [-4.68, 1.4, 30.47], [-5.92, 2.59, 30.47], [-4.95, 2.36, 28.99], [-6.62, 1.89, 28.99], [-5.37, 0.68, 28.99], [-6.58, 4.89, 28.44], [-4.01, 3.35, 28.01], [-2.32, 3.84, 28.01], [-3.59, 5.05, 28.01], [-2.62, 4.82, 26.56], [-4.29, 4.3, 26.56], [-3.0, 3.12, 26.56], [-5.65, 1.65, 26.09], [-8.71, -1.53, 25.6], [-5.6, 4.65, 25.6], [-2.63, 1.81, 25.6], [-7.28, -0.07, 24.18], [-3.35, 1.09, 24.18], [-6.32, 3.91, 24.18], [-3.32, 4.08, 23.59], [-6.33, 0.9, 23.22], [-4.66, 1.42, 23.23], [-5.95, 2.61, 23.22], [-4.96, 2.39, 21.78], [-6.64, 1.86, 21.78], [-5.34, 0.67, 21.78], [-6.67, 4.82, 21.43], [-4.05, 3.36, 20.77], [-2.37, 3.83, 20.7], [-3.66, 5.04, 20.68]], "largest_force_eV_per_A": 0.073}, "run_times": ["structure search with the learned potential PET-MAD and D3 (183 atoms): 498 s on 16 vCPUs (AMD EPYC).", "r²SCAN+rVV10 relaxation of a slab in our DFT code, 3 runs (78 to 183 atoms): 25 to 279 s each on 16 vCPUs (AMD EPYC).", "r²SCAN+rVV10 single point of a slab in our DFT code, 3 runs (78 to 183 atoms): 19 to 235 s each on 16 vCPUs (AMD EPYC, Intel Xeon)."]}